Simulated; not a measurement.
{"formula": "Sr2Pd4P3", "space_group": "I-4m2", "property": "electric field gradients and quadrupole couplings", "method": {"name": "r²SCAN", "program": "dft", "known_error": "In our tests on 74 crystals, 83 quadrupole couplings of various elements lay typically 10% from the measured ones, and within 25% four times in five, though small ones can be far off."}, "notes": ["The gradients are for atoms at rest. Vzz is the tensor's principal value of largest size. A coupling is the size of eQVzz/h, for the isotope's tabulated quadrupole moment Q (Stone, IAEA, INDC(NDS)-0833, 2021). A site's number counts its element's sites in the structure's order."], "caution": "Some of these results are doubtful; see the notes after them.", "values": {"sites": {"Sr": {"Vzz_1e21_V_per_m2": 2.54, "asymmetry": 0.3, "Vzz_axis": "at right angles to c", "isotope": "87Sr", "quadrupole_coupling_size_MHz": 18.8, "highest_NQR_line_MHz": 3.1}, "Pd1": {"Vzz_1e21_V_per_m2": null}, "Pd2": {"Vzz_1e21_V_per_m2": null}, "P1": {"Vzz_1e21_V_per_m2": 1.22, "asymmetry": 0.0}, "P2": {"Vzz_1e21_V_per_m2": 2.77, "asymmetry": 0.04}}}, "structure": {"cell": {"a": 4.22, "c": 19.248}, "sites": [["Sr", "4e", 0, 0, 0.1286], ["Pd", "4e", 0, 0, 0.3032], ["Pd", "4f", 0, 0.5, 0.4996], ["P", "2c", 0, 0.5, 0.25], ["P", "4e", 0, 0, 0.4286]], "relaxed_in": "r²SCAN", "starting_structure": "a calculated one, made by putting other elements into a structure from the Materials Project or the Crystallography Open Database and relaxing it with the learned potential PET-OMat"}, "ground_state": {"method": "r²SCAN", "program": "dft", "energy_above_hull_meV_per_atom": 0, "magnetic_order": "none"}, "notes_on_the_results": {"notes": ["In 10²¹ V/m², Vzz comes out as +9.98 (asymmetry 0.47) at Pd1 and +5.83 (asymmetry 0.00) at Pd2. That isn't given as a value, since it's what is left of large parts that cancel, on which our codes have disagreed.", "At P1 and P2, a coarser mesh of k-points may change the gradient by up to a quarter, or by 0.04 × 10²¹ V/m² where it is small."]}, "run_times": {"this_property": ["r²SCAN single point with electric field gradients (9 atoms, 2,352 k-points): 17 s on 16 vCPUs (AMD EPYC).", "r²SCAN single point with electric field gradients (9 atoms, 1,125 k-points): 34 s on 4 vCPUs (AMD EPYC).", "Together these used 6.8 vCPU-minutes."]}}